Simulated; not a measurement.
{"formula": "Rb2CuCl3", "space_group": "Pnma", "property": "lattice thermal conductivity", "of": {"temperature_K": 300}, "method": {"name": "the phonons' Boltzmann equation with three-phonon, four-phonon and isotope scattering, and wave-like tunnelling between branches, on forces from r²SCAN+rVV10", "program": "The DFT code, phono3py 4.13 and FourPhonon 1.3, with our own scripts for the force constants", "known_error": "In our tests near 300 K, some in PBEsol, crystals that were too anharmonic for this method or had imaginary modes came out at 0.3 to 4 times the measured value."}, "notes": ["The crystal is taken as perfectly ordered, and any mixing of its elements on one kind of site, as in a solid solution, would usually lower the conductivity, and greatly if their masses differ widely.", "An element's sites are numbered in the order in which the structure lists them.", "Wavevectors q are in the reciprocal axes of the conventional cell.", "The remaining notes are on the crystal's structure and ground state.", "r²SCAN binds monovalent Cu in halides too weakly against divalent Cu and the metal, by 0.3 to 0.5 eV for each Cu atom in our tests against measurement. So it makes the real CuCl, CuBr and CuI unstable, and halides with less Cu too stable.", "r²SCAN+rVV10 puts Cu's and Ag's filled d levels too high, so such a compound's gap is typically 1 to 2 eV too narrow, and can close."], "caution": "Some of these results are doubtful; see the notes after them.", "values": {"conductivity_W_per_m_K": null}, "structure": {"cell": {"a": 12.412, "b": 4.136, "c": 12.903}, "sites": [["Rb", "4c", 0.0141, 0.25, 0.1727], ["Rb", "4c", 0.1718, 0.25, 0.5273], ["Cu", "4c", 0.2559, 0.25, 0.8088], ["Cl", "4c", 0.1401, 0.25, 0.9501], ["Cl", "4c", 0.274, 0.25, 0.2223], ["Cl", "4c", 0.4353, 0.25, 0.8607]], "relaxed_in": "r²SCAN+rVV10", "starting_structure": "a calculated one from the Materials Project"}, "ground_state": {"method": "r²SCAN+rVV10", "program": "dft", "energy_above_hull_meV_per_atom": 5, "magnetic_order": "none"}, "notes_on_the_results": {"notes": ["The conductivity isn't settled, since in displacements as large as thermal motion's at 300 K the cubic forces are 34.4% of the harmonic ones, and we trust force constants of the lattice at rest only up to 30%. The fitted force constants give no imaginary phonon.", "Its phonons' widths are on average 9.1% of their frequencies, where we trust this perturbation theory only up to 8%. The solution itself came to 0.70 W/(m K), as a mean over directions. That and the figures below may be far off, and count as no values. In our tests, crystals that were too anharmonic mostly came out at 0.4 to 0.9 times their measured conductivities, but CuI at 4 times. The force constants were fitted to the forces in 58 randomly displaced supercells, with Born charges found by perturbation theory with r²SCAN.", "By direction, the solution came to 0.67 W/(m K) along a, 0.78 along b and 0.65 along c.", "The heat capacity is 1.45 MJ/(m³ K). In displacements as large as classical thermal motion's, the cubic forces are 34% of the harmonic ones. The strongest bonds set that figure, which says little of a loosely held atom. Over all the modes, most of which carry little heat, the phonons' widths are on average 9.1% of their frequencies. Four-phonon collisions make 13% of the scattering of those that carry the heat.", "Half of the heat is carried by phonons below 27 cm⁻¹, and nine tenths below 68, in a spectrum that reaches 236. Half is carried by free paths of over 12 nm, in modes that hold 0.70% of the heat capacity. Half is carried by phonons that are faster than 1.6 km/s, and half by those that live longer than 7.3 ps. These medians follow whichever modes still carry the heat, so more scattering can raise them.", "By frequency, 29% of the heat is carried below 20 cm⁻¹, and from there, in steps of 10 cm⁻¹, the shares are 23, 18, 10, 7, 3, 3 and 2%, with 4% above 90. By branch, counted from the lowest at each wavevector, the first 6 carry 20, 19, 25, 5, 5 and 4%, and the other 66 together 23%.", "These are the 8 modes with the largest shares of the heat on this mesh of 325 wavevectors, each with its number of equivalent wavevectors, its frequency, speed and lifetime, and their joint share: branch 3 at q = (0, 0, 1/5), ×2, 18 cm⁻¹, 3.4 km/s, 34 ps, 4.9%; branch 3 at q = (1/5, 0, 0), ×2, 19 cm⁻¹, 3.3 km/s, 26 ps, 3.9%; branch 3 at q = (1/5, 0, 1/5), ×4, 26 cm⁻¹, 3.2 km/s, 14 ps, 3.4%; branch 1 at q = (0, 1/13, 1/5), ×4, 13 cm⁻¹, 1.5 km/s, 44 ps, 2.6%; branch 3 at q = (1/5, 1/13, 1/5), ×8, 31 cm⁻¹, 2.6 km/s, 8.1 ps, 2.5%; branch 3 at q = (0, 1/13, 0), ×2, 20 cm⁻¹, 3.1 km/s, 15 ps, 2.3%; branch 3 at q = (1/5, 1/13, 0), ×4, 26 cm⁻¹, 3.0 km/s, 9.7 ps, 2.2%; branch 1 at q = (1/5, 1/13, 1/5), ×8, 16 cm⁻¹, 1.6 km/s, 18 ps, 2.1%. The modes nearest Γ also stand for the longer waves that the mesh misses, so their shares, and those of the lowest frequencies, depend on the mesh.", "It would be 12% higher without four-phonon scattering, the same with one isotope of each element, and the same by relaxation times, which treat every collision as resisting the flow. Tunnelling between modes gives 28% of it, or 0.20 W/(m K), which is left out of the shares of the heat above. Our own correction for the longest sound waves, which phono3py's mesh samples poorly, gives 10% of the conductivity. In grains of 100 nm, whose walls scatter every phonon, it is 0.61 W/(m K), or 87% as much. That includes 0.20 W/(m K) of tunnelling, which was calculated again with the walls' scattering added to the modes' widths. Of the heat in those grains, tunnelling aside, half is carried below 32 cm⁻¹ and nine tenths below 74, and the lowest three branches carry 57%. With tunnelling, the conductivity within such a grain is 0.58 W/(m K) along a, 0.70 along b and 0.54 along c. Tunnelling isn't calculated again for the mean values without four-phonon scattering and with one isotope of each element, but is held at 0.20 W/(m K).", "By the fitted force constants, the lowest optical mode at Γ is 33 cm⁻¹, moving the atoms mostly along b, with 59% of its kinetic energy on Rb (46% on Rb1 and 13% on Rb2), 30% on Cl (13% on Cl1 and 12% on Cl3) and 11% on Cu; and the lowest mode of the waves that double the cell, at q = (1/2, 0, 0), is 21 cm⁻¹, moving the atoms mostly along b, with 46% of its kinetic energy on Rb (25% on Rb2 and 21% on Rb1), 29% on Cl (11% on Cl2) and 25% on Cu. Under 40 cm⁻¹ the fit can be off by tens of cm⁻¹, and can hide a weak instability. A mode can be low because its atoms are heavy, so these shares needn't show which atom is held most loosely.", "At 300 K its phonons are strongly damped. Heat then also shifts their frequencies, which is left out, and can change the value by a third or more.", "A separate calculation of its harmonic spectrum, by frozen waves, found no imaginary mode at its own wavevectors."]}, "run_times": {"this_property": ["Drawing of randomly displaced supercells: 1 s on 4 vCPUs (AMD EPYC).", "r²SCAN+rVV10 single point, 54 runs: from 8 s (96 atoms, 1 k-point) to 40 s (120 atoms, 4 k-points) on 16 vCPUs (AMD EPYC), summing to 14 min.", "r²SCAN+rVV10 single point, 8 runs (72 atoms, 1 k-point): 17 to 24 s each on 4 vCPUs (AMD EPYC), summing to 2.8 min.", "r²SCAN DFPT permittivity and Born charges with their ground state (24 atoms, 32 k-points, further k-points of its own for the field's response): 44 s on 16 vCPUs (AMD EPYC).", "phono3py and FourPhonon, phonon Boltzmann transport with three-phonon scattering and randomly sampled four-phonon processes, after a fit of force constants to given forces (24 atoms, 325 three-phonon q-points): 5.7 min on 16 vCPUs (AMD EPYC).", "Together these used 5.7 vCPU-hours."]}}